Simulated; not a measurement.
{"property": "binding energies and charge levels of a defect pair", "host": "wurtzite AlN", "formula": "AlN", "space_group": "P6_3mc", "defect": "Si on a site of Al next to Y on a site of Al", "symbol": "Si_Al–Y_Al", "method": "The defects' values and the gaps are calculated by DFT, and not measured. The main ones are the hybrid HSE06's, with PBE0's and r²SCAN's beside them where those were obtained. The program is the DFT code, a plane-wave PAW code, at 420 eV, with one mean-value k-point in each supercell. In every functional the cell is held at r²SCAN's lattice, and the host's sites and the distances between them are r²SCAN's. At each charge r²SCAN relaxed many starts in the small cell (sites, bonds made or broken, spins and random moves), and the best of those in the main cell. HSE06 then relaxed the best few at the charges that might be stable, with further starts where a carrier might settle on one atom. PBE0, whose gap is wider, relaxed HSE06's lowest states again. Charged cells have Kumagai and Oba's correction (Phys. Rev. B 89, 195205), by our own code, with the static permittivity. Band edges are the perfect crystal's in the same functional, a hybrid's from a coarse mesh plus r²SCAN's change to a fine one, and they aren't shifted to the measured gap. As a check of the size, r²SCAN's lowest structures were relaxed again in the large cell. There is no spin–orbit coupling, dispersion term or vibrational energy. Each run's spin is collinear and fixed. Open shells with no net spin were tried only on dangling bonds in a covalent crystal, or where some moments had turned over by themselves. Holes on separate anions were mostly tried only with parallel spins, so their net spin is undecided.", "known_error": "Against 60 measured levels of pairs, most of them in Si and none a deep one in an oxide, this method's HSE06 missed by 0.09 eV on average and by at most 0.42, so close levels or spins may be in the wrong order, and 14 of the 60 came out metastable or at or beyond a band's edge. Against 18 measured binding energies HSE06 missed by 0.21 eV on average and by at most 0.74, nearly always binding too strongly. Other functionals' values weren't checked against measurements. Levels in wide-gap oxides and nitrides are probably less sure, since they move with the share of exact exchange. The large cell moved about 95% of r²SCAN's levels and bindings by 0.09 eV or less, though it tends to move a layered host's further. Searching 61 defects again, with three times the random moves, found a lower state in HSE06 for 5 of them, by 0.2 to 0.5 eV, and at 7 of 183 stable charges.", "definitions": "The two parts are nearest neighbours of their kinds of site, and an interstitial lies beside its partner or on an atom beside it. A binding energy is the separate parts' energy less the pair's, so it's positive where they attract. At a fixed charge the parts share it in the cheapest way that their counted states allow, which may leave a hole (h⁺) or an electron (e⁻) to the crystal. At a given Fermi level each has its own stable charge, and electrons come and go at that level. A neutral defect is the lowest of its neutral state and its charged ones with their carriers given to the crystal, at the band's edge or self-trapped. Each charge has the lowest sites, shape and spin that were found for it, so a level may join states on unlike sites. Levels are thermodynamic. Stable charges, structures and unlabelled values are HSE06's. A level at or just beyond an edge is of a localised state, and may lie inside the real gap, above all where HSE06's is too narrow. Another functional's values are for the same charges, from its own valence band, and may lie outside its own gap. They're left out where no such state was obtained in it, or its lowest isn't counted. A state isn't counted if a carrier has over 30% of its weight spread on the far half of the atoms, so shallow, hydrogen-like levels are missing, and such a donor or acceptor shows as charged across the gap. Nor is one in which the host breaks down at an extreme charge, by joining its anions with more holes than the parts bring or by further atoms leaving their sites, though most that have a milder charge's shape do count, as do most pairs with v_O at +2. Such states weren't searched in full. A state's energy is its cell's less the perfect cell's, with its electrons exchanged at the valence band's top and no reservoir for its atoms. Its nearest atoms are in Å from its middle. An atom's moment is the spin in its share of the cell, which can be a neighbour's dangling bond's. A small v is a vacancy.", "notes_with_values_in_HSE06_unless_they_name_another_method": [], "band_gap_eV": {"HSE06": 5.6, "PBE0": 6.32, "r2SCAN": 4.88}, "binding_energies": {"at_fixed_charge": [{"reaction": "Si_Al(+1) + Y_Al(0) → Si_Al–Y_Al(+1)", "binding_eV": {"HSE06": 0.13, "PBE0": 0.13, "r2SCAN": 0.13, "r2SCAN_in_the_large_cell": 0.12}}, {"reaction": "Si_Al(+1) + Y_Al(0) + e⁻ → Si_Al–Y_Al(0)", "binding_eV": {"HSE06": 0.49}}, {"reaction": "Si_Al(-1) + Y_Al(0) → Si_Al–Y_Al(-1)", "binding_eV": {"HSE06": 0.59, "PBE0": 0.59, "r2SCAN": 0.57, "r2SCAN_in_the_large_cell": 0.54}}], "by_fermi_level_in_HSE06": [{"fermi_level": "the valence band's top", "reaction": "Si_Al(+1) + Y_Al(+1) + e⁻ → Si_Al–Y_Al(+1)", "binding_eV": {"HSE06": 0.01}}, {"fermi_level": "mid-gap", "reaction": "Si_Al(+1) + Y_Al(0) → Si_Al–Y_Al(+1)", "binding_eV": {"HSE06": 0.13}}, {"fermi_level": "the conduction band's bottom", "reaction": "Si_Al(-1) + Y_Al(0) → Si_Al–Y_Al(-1)", "binding_eV": {"HSE06": 0.59}}], "between_neutral_defects_in_HSE06": {"binding_eV": {"HSE06": 0.49}, "with_their_carriers_in_the_crystal": ["Si_Al(+1)"]}, "further_apart_in_r2SCAN": {"charge": 1, "about": "Some pairings beyond nearest neighbours, on the nearest pair's kinds of site, each relaxed once at its spin, with no search. A negative energy means that it's bound more strongly.", "pairings": [{"sites_apart_Å": 4.37, "energy_above_the_nearest_pair_eV": {"r2SCAN": 0.14}}, {"sites_apart_Å": 4.37, "energy_above_the_nearest_pair_eV": {"r2SCAN": 0.15}}]}}, "stable_charges_in_HSE06": [1, 0, -1], "charge_transition_levels": [{"transition": "(+1/0)", "above_valence_band_eV": {"HSE06": 5.23, "PBE0": 5.61, "r2SCAN": 4.6, "r2SCAN_in_the_large_cell": 4.61}, "below_conduction_band_in_HSE06_eV": 0.37}, {"transition": "(0/-1)", "above_valence_band_eV": {"HSE06": 5.38, "PBE0": 5.76, "r2SCAN": 4.86, "r2SCAN_in_the_large_cell": 4.85}, "below_conduction_band_in_HSE06_eV": 0.21}], "parts_alone": {"Si_Al": {"stable_charges_in_HSE06": [1, -1], "charge_transition_levels": [{"transition": "(+1/-1)", "above_valence_band_eV": {"HSE06": 5.54, "PBE0": 5.92, "r2SCAN": 4.95, "r2SCAN_in_the_large_cell": 4.95}, "below_conduction_band_in_HSE06_eV": 0.06}], "levels_of_metastable_charges_between": [{"transition": "(0/-1)", "above_valence_band_eV": {"HSE06": 5.4, "PBE0": 5.77, "r2SCAN": 4.88, "r2SCAN_in_the_large_cell": 4.88}, "below_conduction_band_in_HSE06_eV": 0.2}]}, "Y_Al": {"stable_charges_in_HSE06": [1, 0], "charge_transition_levels": [{"transition": "(+1/0)", "above_valence_band_eV": {"HSE06": 0.12, "PBE0": 0.48, "r2SCAN": -0.23, "r2SCAN_in_the_large_cell": -0.25}, "below_conduction_band_in_HSE06_eV": 5.48}], "levels_at_or_just_beyond_an_edge_in_HSE06": [{"transition": "(0/-1)", "above_valence_band_eV": {"HSE06": 5.86, "PBE0": 6.24, "r2SCAN": 5.24, "r2SCAN_in_the_large_cell": 5.26}, "below_conduction_band_in_HSE06_eV": -0.26, "below_conduction_band_in_PBE0_eV": 0.08}]}}, "states": [{"method": "HSE06", "charge": 2, "stable_for_fermi_levels_eV": null, "net_spin_μB": 1, "structure": "One Si lies on a 4-fold site of Al, with 4 N at 1.74 to 1.78 Å. One Y lies on a 4-fold site of Al, with 5 N at 2.13 to 2.81 Å. Those two atoms are 3.27 Å apart. Its largest moments, in μB, are 0.69 on N.", "energy_eV": {"HSE06": -3412.242}, "of_which_Kumagai_Oba_correction_eV": 1.051}, {"method": "HSE06", "charge": 1, "stable_for_fermi_levels_eV": [0.0, 5.23], "net_spin_μB": 0, "structure": "One Si lies on a 4-fold site of Al, with 4 N at 1.73 to 1.79 Å. One Y lies on a 4-fold site of Al, with 5 N at 2.14 to 2.88 Å. Those two atoms are 3.20 Å apart.", "energy_eV": {"HSE06": -3412.472}, "of_which_Kumagai_Oba_correction_eV": 0.349, "nearest_atoms": ["Si 0.80 -1.38 0.04", "Y -0.80 1.38 -0.04", "N 0.97 0.22 -0.60", "N 2.24 -2.24 -0.51", "N -0.70 -2.16 -0.51", "N 0.75 -1.33 1.83", "N -2.58 0.34 -0.63", "N -0.82 3.44 -0.63", "N -0.81 1.36 2.15"], "next_state_found": {"method": "HSE06", "higher_by_eV": {"HSE06": 0.05}, "net_spin_μB": 0, "structure": "One Si lies on a 4-fold site of Al, with 4 N at 1.74 to 1.80 Å. One Y lies on a 4-fold site of Al, with 5 N at 2.14 to 2.93 Å. Those two atoms are 3.10 Å apart."}}, {"method": "HSE06", "charge": 0, "stable_for_fermi_levels_eV": [5.23, 5.38], "net_spin_μB": 1, "structure": "One Si lies on a 4-fold site of Al, with 4 N at 1.76 to 1.87 Å. One Y lies on a 4-fold site of Al, with 5 N at 2.15 to 2.92 Å. Those two atoms are 2.96 Å apart. Its largest moments, in μB, are 0.24 on Si and 0.19 on Y.", "energy_eV": {"HSE06": -3407.24}, "of_which_Kumagai_Oba_correction_eV": 0, "nearest_atoms": ["Si -0.76 1.27 0.06", "Y 0.76 -1.27 -0.06", "N 0.77 0.85 -0.70", "N -2.29 0.57 -0.60", "N -0.76 1.41 1.87", "N -0.80 3.05 -0.51", "N -0.97 -2.39 -0.69", "N 2.58 -2.36 -0.65", "N 0.81 -1.34 2.16"], "next_state_found": {"method": "HSE06", "higher_by_eV": {"HSE06": 0.2}, "net_spin_μB": 1, "structure": "One Si lies on a 4-fold site of Al, with 4 N at 1.72 to 1.79 Å. One Y lies on a 4-fold site of Al, with 5 N at 2.15 to 2.89 Å. Those two atoms are 3.28 Å apart. Its largest moments, in μB, are 0.26 on Y."}}, {"method": "HSE06", "charge": -1, "stable_for_fermi_levels_eV": [5.38, 5.6], "net_spin_μB": 0, "structure": "One Si lies 0.45 Å from a 4-fold site of Al, with 4 N at 1.80 to 2.26 Å and 1 Al at 2.57 Å. One Y lies on a 4-fold site of Al, with 5 N at 2.16 to 2.94 Å and 1 Si at 2.72 Å. Those two atoms are 2.72 Å apart.", "energy_eV": {"HSE06": -3401.856}, "of_which_Kumagai_Oba_correction_eV": 0.05, "nearest_atoms": ["Si -0.77 1.12 0.09", "Y 0.77 -1.12 -0.09", "N 0.81 1.02 -0.76", "N -2.37 0.79 -0.69", "N -0.77 1.59 1.88", "N -0.95 -2.25 -0.76", "N 0.83 -1.17 2.13", "N 2.63 -2.19 -0.72", "N -0.78 3.28 -0.56", "Al -2.16 -1.03 0.02"], "next_state_found": {"method": "HSE06", "higher_by_eV": {"HSE06": 0.15}, "net_spin_μB": 0, "structure": "One N lies between the sites, with 3 Al at 1.76 to 1.92 Å and 1 Y at 2.11 Å. One Si lies on a 4-fold site of Al, with 3 N at 1.84 to 1.86 Å. One Y lies on a 4-fold site of Al, with 5 N at 2.11 to 3.01 Å. A 4-fold site of N is empty, 1.09 Å from the N, 1.93 Å from the Si and 1.68 Å from the Y."}}, {"method": "HSE06", "charge": -2, "stable_for_fermi_levels_eV": null, "net_spin_μB": 1, "structure": "One Si lies on a 4-fold site of Al, with 3 N at 1.80 to 1.90 Å and 1 Y at 2.58 Å. One Y lies 0.39 Å from a 4-fold site of Al, with 5 N at 2.20 to 3.07 Å and 1 Si at 2.58 Å. Those two atoms are 2.58 Å apart. Its largest moments, in μB, are 0.23 on Y and 0.17 on Si.", "energy_eV": {"HSE06": -3395.823}, "of_which_Kumagai_Oba_correction_eV": 0.486}, {"method": "HSE06", "charge": -3, "stable_for_fermi_levels_eV": null, "net_spin_μB": 0, "structure": "One Si lies on a 4-fold site of Al, with 3 N at 1.83 to 1.99 Å and 1 Y at 2.52 Å. One Y lies 0.35 Å from a 4-fold site of Al, with 4 N at 2.21 to 2.37 Å and 1 Si at 2.52 Å. Those two atoms are 2.52 Å apart.", "energy_eV": {"HSE06": -3389.491}, "of_which_Kumagai_Oba_correction_eV": 1.313}], "search": {"charges_tried": [-3, -2, -1, 0, 1, 2, 3], "r2SCAN_relaxations_in_the_small_cell": 408, "r2SCAN_relaxations_in_the_main_cell": 47, "HSE06_relaxations": 23}, "host_crystal": {"lattice": "relaxed in r²SCAN", "primitive_cell_Å": ["3.1066 0.0000 0.0000", "-1.5533 2.6904 0.0000", "0.0000 0.0000 4.9785"], "atoms_Å": ["Al 0.0000 1.7936 0.0010", "Al 1.5533 0.8968 2.4902", "N 0.0000 1.7936 1.9008", "N 1.5533 0.8968 4.3900"], "static_permittivity_in_r2SCAN_xx_yy_zz": [7.7, 7.7, 9.1], "supercells": {"small": {"atoms": 72, "nearest_image_Å": 9.6}, "main": {"atoms": 160, "nearest_image_Å": 12.4, "matrix": [[-4, 0, 0], [1, -2, 2], [2, 5, 0]], "k_point": [0.188, 0.145, 0.25]}, "large": {"atoms": 320, "nearest_image_Å": 15.9}}}, "run_times": ["search of many r²SCAN relaxations, four at a time, in the small cell, 10 runs (72 atoms): 343 to 853 s each on 16 vCPUs (AMD EPYC).", "r²SCAN relaxation, in the main cell, 51 runs: 26 to 265 s each on 8 vCPUs (AMD EPYC, Intel Xeon).", "HSE06 band edges, in the primitive cell (4 atoms): 8 s on 32 vCPUs (AMD EPYC).", "r²SCAN band edges, in the primitive cell, 2 runs (4 atoms): 6 to 10 s each on 32 vCPUs (AMD EPYC).", "HSE06 relaxation, in the main cell, 24 runs: 5 to 11 s each on one H100.", "r²SCAN relaxation, in the large cell: 29 s on 32 vCPUs (AMD EPYC).", "r²SCAN relaxation, in the large cell, 3 runs: 5 to 9 s each on one H100.", "PBE0 relaxation, in the main cell, 4 runs: 4 to 6 s each on one H100.", "PBE0 band edges, in the primitive cell (4 atoms): 9 s on 32 vCPUs (AMD EPYC)."]}